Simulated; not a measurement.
{"formula": "Ta2Se3S", "space_group": "P-6m2", "property": "electric field gradients and quadrupole couplings", "method": {"name": "r²SCAN+rVV10", "program": "dft", "known_error": "In our tests on 74 crystals, none a known magnet or with a U, 83 quadrupole couplings lay typically 10% from the measured ones, but small ones can be far off, and in four salts with nearly degenerate d orbitals Fe's Mössbauer splittings were mostly 1.6 to 3 times too large."}, "notes": ["The gradients are for atoms at rest. Vzz is the tensor's principal value of largest size. A coupling is the size of eQVzz/h, for the isotope's tabulated quadrupole moment Q (Stone, IAEA, INDC(NDS)-0833, 2021). A site's number counts its element's sites in the structure's order.", "Spin–orbit coupling is left out, which can move the gradients at and beside Ta. In our tests it moved some heavy elements' by next to nothing, and Bi's in Bi₂Se₃ by over half.", "The gradients are those of the magnetic state, whose order, uneven filling of the orbitals or slight distortion can give a site a gradient or an asymmetry that the structure's symmetry forbids. Where it makes a site's atoms differ, the largest is given. An NQR line leaves out the hyperfine field of that order, which would split it.", "The remaining notes are on the crystal's structure and ground state.", "The magnetic orders were compared without spin–orbit coupling, which is strong on Ta, and can change which is lowest.", "r²SCAN+rVV10 can give a metal moments that are too large, or that the real one lacks, and can choose the wrong order."], "caution": "The crystal's structure or ground state is in some doubt; see the notes after the results.", "structure": {"cell": {"a": 3.42, "c": 25.694}, "sites": [["Ta", "1a", 0, 0, 0], ["Ta", "1b", 0, 0, 0.5], ["Ta", "2h", "1/3", "2/3", 0.2457], ["Se", "2g", 0, 0, 0.1805], ["Se", "2g", 0, 0, 0.311], ["Se", "2h", "1/3", "2/3", 0.4348], ["S", "2h", "1/3", "2/3", 0.0595]], "relaxed_in": "r²SCAN+rVV10", "starting_structure": "a calculated one from the Alexandria database"}, "values": {"sites": {"Ta1": {"Vzz_1e21_V_per_m2": -14.9, "asymmetry": 0.0, "isotope": "181Ta", "quadrupole_coupling_size_MHz": 1143, "highest_NQR_line_MHz": 245}, "Ta2": {"Vzz_1e21_V_per_m2": -17.9, "asymmetry": 0.0, "isotope": "181Ta", "quadrupole_coupling_size_MHz": 1371, "highest_NQR_line_MHz": 294}, "Ta3": {"Vzz_1e21_V_per_m2": -18.3, "asymmetry": 0.0, "isotope": "181Ta", "quadrupole_coupling_size_MHz": 1399, "highest_NQR_line_MHz": 300}, "Se1": {"Vzz_1e21_V_per_m2": -5.31, "asymmetry": 0.0}, "Se2": {"Vzz_1e21_V_per_m2": -5.18, "asymmetry": 0.0}, "Se3": {"Vzz_1e21_V_per_m2": -5.12, "asymmetry": 0.0}, "S": {"Vzz_1e21_V_per_m2": -4.36, "asymmetry": 0.0, "Vzz_axis": "along c", "isotope": "33S", "quadrupole_coupling_size_MHz": 7.31, "highest_NQR_line_MHz": 3.65}}}, "ground_state": {"method": "r²SCAN+rVV10", "program": "dft", "energy_above_hull_meV_per_atom": 10, "magnetic_order": "ferromagnetic", "kind_of_order_is_decided_in_this_method": false}, "notes_on_the_results": {"notes": ["By Löwdin's projections, S's p orbital along the axis of Vzz holds 1.57 electrons, and the two across it 1.46 each on average. These counts move charge from anions to cations, so they compare only between sites with like neighbours, and to about 0.03 electron. In our tests an imbalance of under 0.2 electron followed the gradient poorly.", "At Ta1, Ta2, Ta3, Se1, Se2 and Se3, a coarser mesh of k-points may change the gradient by up to a quarter, or by 0.04 × 10²¹ V/m² where it is small.", "The remaining notes are on the crystal's structure and ground state.", "The crystal's relaxation began in space group P3m1 with 12 atoms in the primitive cell, and ended within 0.03 Å of the higher symmetry of space group P-6m2.", "The magnetic order is undecided, since the lowest states are too close to rank with confidence."]}, "run_times": {"this_property": ["r²SCAN+rVV10 single point with electric field gradients, 2 runs (12 atoms, spin-polarised): 87 s (441 k-points) and 2.9 min (900 k-points) on 16 vCPUs (AMD EPYC).", "r²SCAN+rVV10 single point (12 atoms, 441 k-points, spin-polarised): 1.8 min on 16 vCPUs (AMD EPYC).", "Together these used 97 vCPU-minutes."]}}